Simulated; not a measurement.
{"formula": "Hf3AuIn2", "space_group": "P4/mmm", "property": "plasma frequency and Fermi velocity", "method": {"name": "r²SCAN", "program": "The DFT code and BoltzTraP2 26.3.1", "known_error": "In our tests on 28 metals, its plasma frequencies missed the measured ones by 13% in the median and were mostly too high, most of all in the magnets Fe and FeSn, at 1.7 and 2.6 times the measured."}, "notes": ["BoltzTraP2 interpolated the bands from 180 irreducible k-points. The sums over the Fermi surface are at 300 K, without spin–orbit coupling. The plasma frequency is Drude's, unscreened. All electrons are taken to have one mean free path λ, which isn't calculated. Correlations that make electrons heavier are left out."], "structure": {"cell": {"a": 3.099, "c": 12.836}, "sites": [["Hf", "1a", 0, 0, 0], ["Hf", "2g", 0, 0, 0.3464], ["Au", "1d", 0.5, 0.5, 0.5], ["In", "2h", 0.5, 0.5, 0.1733]], "relaxed_in": "r²SCAN", "starting_structure": "a calculated one from the Alexandria database"}, "values": {"plasma_frequency_eV": 4.56, "rms_fermi_velocity_1e5_m_per_s": 5.53, "resistivity_times_mean_free_path_1e-16_ohm_m2": 13.6, "lowest_plasma_frequency_eV": 4.1, "highest_plasma_frequency_eV": 4.77, "resistivity_times_mean_free_path_along_best_axis_1e-16_ohm_m2": 11.9, "resistivity_times_mean_free_path_along_worst_axis_1e-16_ohm_m2": 18.8}, "ground_state": {"method": "r²SCAN", "program": "dft", "energy_above_hull_meV_per_atom": 43, "magnetic_order": "none"}, "notes_on_the_results": {"notes": ["The plasma frequency is 4.77 eV in the ab plane and 4.10 along c, with a root mean square of 4.56. On their own k-mesh, these sums have 0.53 states per eV and atom at the Fermi level.", "The resistivity times λ is 11.9 × 10⁻¹⁶ Ω m² in the ab plane and 18.8 along c, with a harmonic mean of 13.6."]}, "run_times": {"this_property": ["r²SCAN single point with band energies, 2 runs (6 atoms, 507 k-points): 18 s (bands at 77 k-points) and 21 s (bands at 180 k-points) on 4 vCPUs (AMD EPYC).", "r²SCAN single point with band energies (6 atoms, 507 k-points, bands at 320 k-points): 7 s on 16 vCPUs (AMD EPYC).", "BoltzTraP2, band interpolation and Boltzmann transport, 2 runs (6 atoms): 7 s (6 bands, 77 irreducible k-points) and 10 s (7 bands, 180 irreducible k-points) on 4 vCPUs (AMD EPYC).", "Together these used 5.6 vCPU-minutes."]}}